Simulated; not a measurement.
{"formula": "Cs2NaFe(CN)6", "space_group": "P2_1/c", "property": "magnetic ground state among collinear orders", "method": {"name": "r²SCAN", "program": "dft", "known_error": "On insulators without a U in our tests, it told rightly whether a magnet has a net moment or is an antiferromagnet in 124 of 135, missed measured ordered moments by 0.4 μB on average, and gave an order to 9 of 22 that really have none. Its competing phases and elements may have used any of our builds. Put on one zero, their energies agreed within 0.13 meV per atom in nine of ten, but about one magnetic run in fifty ended in another state."}, "notes": ["The moments are spins alone, and a site's is that within a sphere whose radius is about 0.4 of its atom's shortest bond."], "caution": "Some of these results are doubtful; see the notes after them.", "values": {"magnetic_order": "ferromagnetic", "kind_of_order_is_decided_in_this_method": false, "net_moment_μB_per_formula_unit": 1.0, "magnetisation_T": 0.037, "site_moments_μB": {"Fe": 0.87}, "list_of_orders": [{"order": "parallel spins", "energy_meV_per_magnetic_atom": 0}, {"order": "spins opposed in none of the Fe–Fe pairs at 7.54 Å and half at 7.59 Å", "energy_meV_per_magnetic_atom": 0.1}, {"order": "spins opposed in all of the Fe–Fe pairs at 7.54 Å and all at 7.59 Å", "energy_meV_per_magnetic_atom": 0.1}, {"order": "spins opposed in none of the Fe–Fe pairs at 7.54 Å and all at 7.59 Å", "energy_meV_per_magnetic_atom": 0.1}]}, "structure": {"cell": {"a": 7.544, "b": 7.745, "c": 13.24, "beta": 125.59}, "sites": [["Cs", "4e", 0.2643, 0.0481, 0.7499], ["Na", "2a", 0, 0, 0], ["Fe", "2d", 0.5, 0, 0.5], ["C", "4e", 0.2756, 0.014, 0.3259], ["C", "4e", 0.3236, 0.644, 0.0258], ["C", "4e", 0.3764, 0.1969, 0.5249], ["N", "4e", 0.139, 0.0229, 0.2198], ["N", "4e", 0.2174, 0.7325, 0.0419], ["N", "4e", 0.3061, 0.1825, 0.0428]], "relaxed_in": "r²SCAN", "starting_structure": "a measured one from the Crystallography Open Database"}, "ground_state": {"method": "r²SCAN", "program": "dft", "energy_above_hull_meV_per_atom": 95}, "notes_on_the_results": {"notes": ["By their coarse meshes of k-points, the list's energies can be several meV off.", "The magnetic order is undecided, since the lowest states are too close to rank with confidence. One of them has opposed spins and no net moment, and the values are for another. The spins lie 7.5 Å or more apart and hardly couple, so they would be paramagnetic at all but the lowest temperatures.", "This is the lowest state found from seven collinear starts. The list's distances and energies, per Fe, are from rougher runs with fewer k-points, on the structure relaxed from parallel spins. The gap depends on the order: in r²SCAN and on the same k-points, another state, with opposed spins and no net moment, has a gap that is 0.05 eV wider. The list leaves out further states, from +0.2 up.", "Without a U, the gap in r²SCAN of a compound with moments on an open d shell can be several times too narrow."]}}